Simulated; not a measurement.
{"fragment": "SiCl2OH", "formula": "SiHOCl2", "face": "tetragonal MoSi₂(112)", "about": "Part of a network of reactions for the thermal atomic layer deposition of MoSi2 on itself. The slab was cut from the crystal at rev-vdW-DF2's lattice (a = 3.215, c = 7.867 Å), and is 8.3 Å thick, with its lowest 57% of atoms held and Si outermost. In rev-vdW-DF2 it had the lowest surface energy of 19 endings of 9 low-index faces that aren't polar, each in its smallest cell, at chemical potentials midway between those of the film's equilibria with its two neighbouring solids. In rev-vdW-DF2's tests of this slab with Cl, CO and an adatom, a finer k-mesh than the energies' moved an energy of adsorption by up to 0.02 eV (1.8%), a wider cell (where the site was the same) by 0.03 eV (2.3%), and more held layers by 0.09 eV (7.4%), where the percentages are of those energies' mean size. Its outer atoms shift off their symmetric places, in patterns that lie within 0.02 eV a cell of one another. The film is taken to be this form of the crystal, though it may grow in another, or be amorphous.", "method": "Plane-wave PAW DFT. rev-vdW-DF2 made the structures and vibrations, from starts that learned potentials proposed, and r²SCAN+rVV10, optB88-vdW and RPBE are single points on those structures. optB88-vdW is close kin to rev-vdW-DF2, so their agreement shows little, and RPBE has no dispersion, so it binds large fragments too weakly. A star marks what is adsorbed. Each fragment is alone in its cell on a clean face, where a film that grows is crowded and rough. Energies are electronic, with no zero-point energy unless they say so. The slab is Mo24Si60, with its lowest 48 atoms held, in a cell of 1.24 nm² by 25 Å, with a dipole correction. Its k-mesh is 2×2 shifted for structures and 3×3 for energies, which are extrapolated from a Gaussian smearing of 0.2 eV. Each energy had a search for lower electronic states. rev-vdW-DF2's also tested for a magnet, and the other methods have spin only where it found one. Free molecules and solids were relaxed in rev-vdW-DF2 too, in cells and meshes of their own, and each method has one cutoff for them and the slab. Atoms count as bonded within 1.22 times the sum of their covalent radii plus 0.1 Å, and hollows of different stacking aren't told apart. Wavenumbers are with the slab held still, so by the reduced mass the stretch of a bond to one of its atoms is too low, by up to about half where that atom is much the lighter.", "search": "The learned potential PET-MAD relaxed 112 starts, which were made by docking it at random sites. It then tried 64 changes to the lowest. Another learned potential relaxed 144 more starts. DFT relaxed 5 of the proposed structures.", "known_errors": ["Against 9 binding energies of H, O and small molecules on Ru, Rh and Ir, derived from measurements, the mean absolute error was 0.33 eV (29% of the mean size) in rev-vdW-DF2, 0.49 (43%) in r²SCAN+rVV10, 0.33 (29%) in optB88-vdW and 0.29 (25%) in RPBE. In rev-vdW-DF2, all of them were too strong. RPBE's error is mostly that of NH₃ and two alkanes, which it binds too weakly or not at all. In rev-vdW-DF2, 7 differences between them of over 0.2 eV (0.61 on average) were 25% off, and 100% had the right sign. So rev-vdW-DF2 missed our pass mark (0.2 eV and 25%, with differences under 50% off and 85% right in sign). Trends between faces are barely tested. No measured case had a halogen, a precursor or a large ligand, or was on Mo or a compound.", "A random 75 early fragments were searched again, about three times as hard and from another seed. In rev-vdW-DF2 that found a state over 0.1 eV lower (3% of a mean formation energy) in 6 of them, by at most 0.8 eV. The larger ones among them had had about 50 to 65 starts on PET-MAD, where later ones have 112."], "first_starts_that_became_something_else_on_PET-MAD": {"SiClOH* + Cl*": 14, "SiCl2* + OH*": 1, "OH* + SiCl* + Cl*": 1}, "formation_energy_eV": {"reaction": "H2O(g) + SiH4(g) + 2 HCl(g) → SiCl2OH* + 3.5 H2(g)", "rev-vdW-DF2": -3.54, "r²SCAN+rVV10": -3.75, "optB88-vdW": -3.6, "RPBE": -2.28, "range": "1.47 eV, 45% of their mean size (0.21 eV without RPBE)", "signs": "agree"}, "in_rev-vdW-DF2": {"bonded": "O to 1 Si; Si to 1 Mo and 1 Si", "bonds_to_the_slab_Å": {"O1–Si(s)": [1.84], "Si3–Mo(s)": [2.48], "Si3–Si(s)": [2.66]}, "own_bonds_Å": {"O1–H2": 0.98, "O1–Si3": 1.83, "Si3–Cl4": 2.1, "Si3–Cl5": 2.1}, "bader_charge_e": -0.58, "bader_charges_e": {"O1": -1.46, "H2": 0.6, "Si3": 1.77, "Cl4": -0.73, "Cl5": -0.75}, "work_function_eV": {"clean": 4.58, "with_it": 4.44}, "d_band_centre_of_the_bonded_atoms_when_clean_eV": -0.28, "largest_move_of_a_slab_atom_Å": 0.34, "poses_and_their_eV_above_it_on_the_structures_mesh": [["O to 1 Si; Si to 1 Mo and 1 Si", 0.0], ["O to 1 Si; Si to 1 Mo and 1 Si", 0.02], ["O to 1 Si; Si to 1 Mo and 2 Si", 0.02], ["Si to 1 Si", 0.02], ["Si to 1 Si", 0.05]], "structure_Å": "O1 0.00 0.00 1.75; H2 -0.68 -0.16 2.44; Si3 0.78 1.62 1.43; Cl4 2.36 1.57 2.82; Cl5 -0.62 2.78 2.49; Si(s) -0.23 -0.34 -0.04; Mo(s) 1.11 1.58 -1.03"}, "run_times": ["a search for a fragment's poses with the learned potential PET-MAD (89 atoms): 546 s on 16 vCPUs (AMD EPYC).", "relaxations with a learned potential, and not DFT (89 atoms): 20 s on one shared H100.", "rev-vdW-DF2 relaxation of a slab, 6 runs (84 to 89 atoms): 23 to 281 s each on 16 vCPUs (AMD EPYC).", "rev-vdW-DF2 single point on a slab, with a search for lower electronic states, 3 runs (84 to 89 atoms): 16 to 263 s each on 16 vCPUs (AMD EPYC).", "r²SCAN+rVV10 single point on a slab, with a search for lower electronic states, 2 runs (84 to 89 atoms): 92 to 146 s each on 16 vCPUs (AMD EPYC).", "optB88-vdW single point on a slab, with a search for lower electronic states, 2 runs (84 to 89 atoms): 29 to 49 s each on 16 vCPUs (AMD EPYC).", "RPBE single point on a slab, with a search for lower electronic states, 2 runs (84 to 89 atoms): 41 to 45 s each on 16 vCPUs (AMD EPYC).", "rev-vdW-DF2 force constants of an adsorbate by finite differences in the DFT code (89 atoms): 634 s on 16 vCPUs (AMD EPYC)."]}